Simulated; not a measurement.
{"material": "amorphous BGaO₃ on GaN", "family": "amorphous insulators on GaN and silicon carbide", "design": {"channel": "GaN", "host": "B", "guest": "Ga", "share": 0.5, "nitrogen": 0}, "what": "one periodic stack of amorphous BGaO₃ and GaN(0001), with two interfaces", "formula": "Ga147B27H18N120O90", "method": "Quenched from the melt with the learned potential PET-MAD, and partly relaxed in r²SCAN with the channel's inner planes held. The barriers use this stack's line-up, HSE06 edges for the channel, and dielectric-dependent PBE0 edges for the vibrating glass. The channel is two mirrored halves, whose backs are capped with hydrogen and face each other across a gap.", "check_against_measurements": {"summary": "Barriers for holes were compared with 18 photoemission values from three groups, mostly of simple oxides on GaN. A change of insulator within one group's values was 0.63 eV off, against 1.03 eV for predicting no change, but among the metal oxides alone it was hardly better than predicting no change. Barriers for electrons failed the same check (1.6 eV off, no better than no change), and oxynitrides, the interface's own dipole and the other properties are unchecked.", "properties": {"barrier for holes": {"bar": "missed, with an error in a change of 0.63 eV, where 0.5 was allowed and predicting no change gives 1.03", "least_change_taken_as_resolved": "0.65 eV"}}, "failed": {"barrier for electrons": "an error in a change of 1.63 eV, against a bar of 0.50 and 1.60 for predicting no change"}}, "known_limit": "Against 12 measured cases on GaN and SiC, ten of this method's conduction edges were within about 0.8 eV, as often high as low. MgO's was about 3 eV too low, and that of an oxide of Al and Ti 1.5 eV too high. So a change in the barrier for electrons between insulators was no better than predicting none.", "caveats": ["By our own rule, a cell is partly crystallised if its cations' strongest Bragg peak is over half a perfect crystal's. Glassy ones have 0.15 to 0.4 of it, and some lie between.", "The hybrid's gaps of these glasses can miss those of real films by about 2 eV either way. Silica's is 9.9 eV against a measured 8.9 (Afanas'ev and Stesmans, 2000), and MgO's barriers on GaN are 2.3 eV for holes and 0.1 for electrons, against a measured 1.2 and 2.8 (Supardan and colleagues, 2019)."], "against_photoemission": "This very pair wasn't compared. In the check's Ga₂O₃ on GaN, the insulator's conduction edge over the channel's valence edge is 0.38 eV below one group's measured value, and the barrier for holes is within 0.1 eV of one group's measured value. This design may miss by another amount.", "quench_ps": 13.8, "partly_crystallised": false, "strongest_bragg_peak_of_the_cations": 0.155, "barriers_ev": {"electrons": 2.306, "holes": 1.48}, "r2scan_gap_at_one_k_point_ev": 1.786, "largest_force_left_ev_angstrom": 0.077, "structure_from_learned_potential": {"lattice_angstrom": [[9.567, 5.524, 0.0], [-9.567, 5.524, 0.0], [0.0, 0.0, 47.909]], "sites_fractional": [["Ga", 0.9961, 0.4973, 0.5854], ["Ga", 0.1657, 0.8368, 0.5859], ["Ga", 0.0019, 0.0002, 0.5826], ["Ga", 0.1593, 0.323, 0.5843], ["Ga", 0.3185, 0.6536, 0.5881], ["Ga", 0.3333, 0.1689, 0.5859], ["Ga", 0.5003, 0.5022, 0.5862], ["Ga", 0.6659, 0.8343, 0.5849], ["Ga", 0.4945, 0.0011, 0.5859], ["Ga", 0.6627, 0.3369, 0.585], ["Ga", 0.8336, 0.6708, 0.586], ["Ga", 0.8288, 0.1619, 0.5831], ["N", 0.1639, 0.6669, 0.5732], ["N", 0.3312, 0.0013, 0.5718], ["N", 0.168, 0.1642, 0.5703], ["N", 0.3284, 0.4955, 0.5735], ["N", 0.4911, 0.827, 0.5752], ["N", 0.4977, 0.3366, 0.5717], ["N", 0.6652, 0.6681, 0.5723], ["N", 0.8325, 0.9981, 0.5711], ["N", 0.6637, 0.1677, 0.572], ["N", 0.8322, 0.5027, 0.5729], ["N", 0.999, 0.8324, 0.5714], ["N", 0.9951, 0.3299, 0.5716], ["Ga", 0.1668, 0.6672, 0.532], ["Ga", 0.3328, 0.0005, 0.5315], ["Ga", 0.1677, 0.1665, 0.5306], ["Ga", 0.3332, 0.4997, 0.532], ["Ga", 0.4981, 0.8322, 0.5325], ["Ga", 0.4993, 0.3336, 0.5314], ["Ga", 0.6667, 0.6665, 0.5316], ["Ga", 0.8333, 0.9997, 0.5306], ["Ga", 0.6659, 0.167, 0.5313], ["Ga", 0.8333, 0.5006, 0.5318], ["Ga", 0.0001, 0.8327, 0.5311], ["Ga", 0.9995, 0.333, 0.5311], ["N", 0.0, 0.5, 0.5181], ["N", 0.1667, 0.8333, 0.5181], ["N", 0.0, 0.0, 0.5181], ["N", 0.1667, 0.3333, 0.5181], ["N", 0.3333, 0.6667, 0.5181], ["N", 0.3333, 0.1667, 0.5181], ["N", 0.5, 0.5, 0.5181], ["N", 0.6667, 0.8333, 0.5181], ["N", 0.5, 0.0, 0.5181], ["N", 0.6667, 0.3333, 0.5181], ["N", 0.8333, 0.6667, 0.5181], ["N", 0.8333, 0.1667, 0.5181], ["Ga", 0.0, 0.5, 0.4772], ["Ga", 0.1667, 0.8333, 0.4772], ["Ga", 0.0, 0.0, 0.4772], ["Ga", 0.1667, 0.3333, 0.4772], ["Ga", 0.3333, 0.6667, 0.4772], ["Ga", 0.3333, 0.1667, 0.4772], ["Ga", 0.5, 0.5, 0.4772], ["Ga", 0.6667, 0.8333, 0.4772], ["Ga", 0.5, 0.0, 0.4772], ["Ga", 0.6667, 0.3333, 0.4772], ["Ga", 0.8333, 0.6667, 0.4772], ["Ga", 0.8333, 0.1667, 0.4772], ["N", 0.1667, 0.6667, 0.4639], ["N", 0.3333, 1.0, 0.4639], ["N", 0.1667, 0.1667, 0.4639], ["N", 0.3333, 0.5, 0.4639], ["N", 0.5, 0.8333, 0.4639], ["N", 0.5, 0.3333, 0.4639], ["N", 0.6667, 0.6667, 0.4639], ["N", 0.8333, 1.0, 0.4639], ["N", 0.6667, 0.1667, 0.4639], ["N", 0.8333, 0.5, 0.4639], ["N", 0.0, 0.8333, 0.4639], ["N", 1.0, 0.3333, 0.4639], ["Ga", 0.1667, 0.6667, 0.423], ["Ga", 0.3333, 1.0, 0.423], ["Ga", 0.1667, 0.1667, 0.423], ["Ga", 0.3333, 0.5, 0.423], ["Ga", 0.5, 0.8333, 0.423], ["Ga", 0.5, 0.3333, 0.423], ["Ga", 0.6667, 0.6667, 0.423], ["Ga", 0.8333, 1.0, 0.423], ["Ga", 0.6667, 0.1667, 0.423], ["Ga", 0.8333, 0.5, 0.423], ["Ga", 0.0, 0.8333, 0.423], ["Ga", 1.0, 0.3333, 0.423], ["N", 0.0, 0.5, 0.4097], ["N", 0.1667, 0.8333, 0.4097], ["N", 0.0, 0.0, 0.4097], ["N", 0.1667, 0.3333, 0.4097], ["N", 0.3333, 0.6667, 0.4097], ["N", 0.3333, 0.1667, 0.4097], ["N", 0.5, 0.5, 0.4097], ["N", 0.6667, 0.8333, 0.4097], ["N", 0.5, 0.0, 0.4097], ["N", 0.6667, 0.3333, 0.4097], ["N", 0.8333, 0.6667, 0.4097], ["N", 0.8333, 0.1667, 0.4097], ["Ga", 0.0, 0.5, 0.3688], ["Ga", 0.1667, 0.8333, 0.3688], ["Ga", 0.0, 0.0, 0.3688], ["Ga", 0.1667, 0.3333, 0.3688], ["Ga", 0.3333, 0.6667, 0.3688], ["Ga", 0.3333, 0.1667, 0.3688], ["Ga", 0.5, 0.5, 0.3688], ["Ga", 0.6667, 0.8333, 0.3688], ["Ga", 0.5, 0.0, 0.3688], ["Ga", 0.6667, 0.3333, 0.3688], ["Ga", 0.8333, 0.6667, 0.3688], ["Ga", 0.8333, 0.1667, 0.3688], ["N", 0.1667, 0.6667, 0.3554], ["N", 0.3333, 1.0, 0.3554], ["N", 0.1667, 0.1667, 0.3554], ["N", 0.3333, 0.5, 0.3554], ["N", 0.5, 0.8333, 0.3554], ["N", 0.5, 0.3333, 0.3554], ["N", 0.6667, 0.6667, 0.3554], ["N", 0.8333, 1.0, 0.3554], ["N", 0.6667, 0.1667, 0.3554], ["N", 0.8333, 0.5, 0.3554], ["N", 0.0, 0.8333, 0.3554], ["N", 1.0, 0.3333, 0.3554], ["H", 0.3333, 1.0, 0.3342], ["H", 0.1667, 0.1667, 0.3342], ["H", 0.3333, 0.5, 0.3342], ["H", 0.5, 0.8333, 0.3342], ["H", 0.6667, 0.6667, 0.3342], ["H", 0.6667, 0.1667, 0.3342], ["H", 0.8333, 0.5, 0.3342], ["H", 0.0, 0.8333, 0.3342], ["H", 1.0, 0.3333, 0.3342], ["Ga", 0.0093, 0.4851, 0.9971], ["Ga", 0.1689, 0.8295, 0.997], ["Ga", 0.0032, 0.9972, 0.9994], ["Ga", 0.1629, 0.3352, 0.002], ["Ga", 0.3389, 0.6559, 0.9995], ["Ga", 0.3346, 0.1638, 0.0004], ["Ga", 0.5067, 0.4999, 0.0032], ["Ga", 0.6754, 0.832, 0.9997], ["Ga", 0.5001, 0.9914, 0.0016], ["Ga", 0.6667, 0.3277, 0.0045], ["Ga", 0.8428, 0.6581, 0.9977], ["Ga", 0.8279, 0.1593, 0.001], ["N", 0.1702, 0.6628, 0.0103], ["N", 0.3314, 0.9947, 0.0126], ["N", 0.1699, 0.1686, 0.0124], ["N", 0.3382, 0.4946, 0.015], ["N", 0.5026, 0.8259, 0.0138], ["N", 0.5004, 0.33, 0.0142], ["N", 0.6776, 0.665, 0.0124], ["N", 0.8394, 0.9996, 0.0136], ["N", 0.6613, 0.1577, 0.0152], ["N", 0.84, 0.4936, 0.0134], ["N", 0.0042, 0.8283, 0.0122], ["N", 0.991, 0.3206, 0.0157], ["Ga", 0.1667, 0.6661, 0.0528], ["Ga", 0.3325, 0.9986, 0.0538], ["Ga", 0.1667, 0.1671, 0.0539], ["Ga", 0.3337, 0.4998, 0.0551], ["Ga", 0.5005, 0.832, 0.0542], ["Ga", 0.4996, 0.3326, 0.0551], ["Ga", 0.6696, 0.6676, 0.0538], ["Ga", 0.8346, 0.0006, 0.0541], ["Ga", 0.6663, 0.165, 0.0553], ["Ga", 0.8357, 0.5007, 0.0539], ["Ga", 0.0007, 0.8322, 0.0533], ["Ga", 0.9982, 0.3325, 0.0551], ["N", 0.0, 0.5, 0.0676], ["N", 0.1667, 0.8333, 0.0676], ["N", 0.0, 0.0, 0.0676], ["N", 0.1667, 0.3333, 0.0676], ["N", 0.3333, 0.6667, 0.0676], ["N", 0.3333, 0.1667, 0.0676], ["N", 0.5, 0.5, 0.0676], ["N", 0.6667, 0.8333, 0.0676], ["N", 0.5, 0.0, 0.0676], ["N", 0.6667, 0.3333, 0.0676], ["N", 0.8333, 0.6667, 0.0676], ["N", 0.8333, 0.1667, 0.0676], ["Ga", 0.0, 0.5, 0.1084], ["Ga", 0.1667, 0.8333, 0.1084], ["Ga", 0.0, 0.0, 0.1084], ["Ga", 0.1667, 0.3333, 0.1084], ["Ga", 0.3333, 0.6667, 0.1084], ["Ga", 0.3333, 0.1667, 0.1084], ["Ga", 0.5, 0.5, 0.1084], ["Ga", 0.6667, 0.8333, 0.1084], ["Ga", 0.5, 0.0, 0.1084], ["Ga", 0.6667, 0.3333, 0.1084], ["Ga", 0.8333, 0.6667, 0.1084], ["Ga", 0.8333, 0.1667, 0.1084], ["N", 0.1667, 0.6667, 0.1218], ["N", 0.3333, 1.0, 0.1218], ["N", 0.1667, 0.1667, 0.1218], ["N", 0.3333, 0.5, 0.1218], ["N", 0.5, 0.8333, 0.1218], ["N", 0.5, 0.3333, 0.1218], ["N", 0.6667, 0.6667, 0.1218], ["N", 0.8333, 1.0, 0.1218], ["N", 0.6667, 0.1667, 0.1218], ["N", 0.8333, 0.5, 0.1218], ["N", 0.0, 0.8333, 0.1218], ["N", 1.0, 0.3333, 0.1218], ["Ga", 0.1667, 0.6667, 0.1626], ["Ga", 0.3333, 1.0, 0.1626], ["Ga", 0.1667, 0.1667, 0.1626], ["Ga", 0.3333, 0.5, 0.1626], ["Ga", 0.5, 0.8333, 0.1626], ["Ga", 0.5, 0.3333, 0.1626], ["Ga", 0.6667, 0.6667, 0.1626], ["Ga", 0.8333, 1.0, 0.1626], ["Ga", 0.6667, 0.1667, 0.1626], ["Ga", 0.8333, 0.5, 0.1626], ["Ga", 0.0, 0.8333, 0.1626], ["Ga", 1.0, 0.3333, 0.1626], ["N", 0.0, 0.5, 0.176], ["N", 0.1667, 0.8333, 0.176], ["N", 0.0, 0.0, 0.176], ["N", 0.1667, 0.3333, 0.176], ["N", 0.3333, 0.6667, 0.176], ["N", 0.3333, 0.1667, 0.176], ["N", 0.5, 0.5, 0.176], ["N", 0.6667, 0.8333, 0.176], ["N", 0.5, 0.0, 0.176], ["N", 0.6667, 0.3333, 0.176], ["N", 0.8333, 0.6667, 0.176], ["N", 0.8333, 0.1667, 0.176], ["Ga", 0.0, 0.5, 0.2168], ["Ga", 0.1667, 0.8333, 0.2168], ["Ga", 0.0, 0.0, 0.2168], ["Ga", 0.1667, 0.3333, 0.2168], ["Ga", 0.3333, 0.6667, 0.2168], ["Ga", 0.3333, 0.1667, 0.2168], ["Ga", 0.5, 0.5, 0.2168], ["Ga", 0.6667, 0.8333, 0.2168], ["Ga", 0.5, 0.0, 0.2168], ["Ga", 0.6667, 0.3333, 0.2168], ["Ga", 0.8333, 0.6667, 0.2168], ["Ga", 0.8333, 0.1667, 0.2168], ["N", 0.1667, 0.6667, 0.2302], ["N", 0.3333, 1.0, 0.2302], ["N", 0.1667, 0.1667, 0.2302], ["N", 0.3333, 0.5, 0.2302], ["N", 0.5, 0.8333, 0.2302], ["N", 0.5, 0.3333, 0.2302], ["N", 0.6667, 0.6667, 0.2302], ["N", 0.8333, 1.0, 0.2302], ["N", 0.6667, 0.1667, 0.2302], ["N", 0.8333, 0.5, 0.2302], ["N", 0.0, 0.8333, 0.2302], ["N", 1.0, 0.3333, 0.2302], ["H", 0.3333, 1.0, 0.2515], ["H", 0.1667, 0.1667, 0.2515], ["H", 0.3333, 0.5, 0.2515], ["H", 0.5, 0.8333, 0.2515], ["H", 0.6667, 0.6667, 0.2515], ["H", 0.6667, 0.1667, 0.2515], ["H", 0.8333, 0.5, 0.2515], ["H", 0.0, 0.8333, 0.2515], ["H", 1.0, 0.3333, 0.2515], ["Ga", 0.5345, 0.8163, 0.8424], ["O", 0.0764, 0.7089, 0.7884], ["O", 0.0411, 0.9857, 0.9633], ["O", 0.3028, 0.6713, 0.6841], ["Ga", 0.9156, 0.4208, 0.8939], ["Ga", 0.1569, 0.9295, 0.7054], ["O", 0.4725, 0.1077, 0.9123], ["O", 0.6786, 0.2066, 0.8342], ["B", 0.5496, 0.9759, 0.7337], ["O", 0.869, 0.6407, 0.9599], ["B", 0.4154, 0.8489, 0.898], ["O", 0.9747, 0.8621, 0.7169], ["B", 0.417, 0.5398, 0.9512], ["O", 0.7934, 0.6165, 0.7084], ["O", 0.6563, 0.3826, 0.7085], ["O", 0.0407, 0.2146, 0.7645], ["O", 0.1707, 0.5622, 0.7769], ["O", 0.924, 0.1628, 0.699], ["O", 0.2605, 0.0657, 0.7297], ["O", 0.5228, 0.7355, 0.7805], ["B", 0.1071, 0.4864, 0.6388], ["Ga", 0.163, 0.4681, 0.9363], ["B", 0.6938, 0.502, 0.6934], ["B", 0.5653, 0.3591, 0.76], ["Ga", 0.3523, 0.6212, 0.7937], ["O", 0.746, 0.8008, 0.7176], ["O", 0.5232, 0.5197, 0.6249], ["O", 0.8341, 0.9888, 0.7688], ["O", 0.5197, 0.8407, 0.9103], ["O", 0.7307, 0.223, 0.6716], ["O", 0.4271, 0.6606, 0.9635], ["O", 0.1442, 0.4433, 0.974], ["O", 0.2785, 0.4503, 0.8713], ["O", 0.8036, 0.0026, 0.6622], ["O", 0.6425, 0.5026, 0.6681], ["Ga", 0.0083, 0.8586, 0.6435], ["O", 0.0081, 0.1408, 0.888], ["O", 0.4219, 0.8618, 0.8692], ["B", 0.3223, 0.8382, 0.8459], ["O", 0.7067, 0.872, 0.9629], ["Ga", 0.5831, 0.2036, 0.6932], ["O", 0.5118, 0.8565, 0.7208], ["O", 0.256, 0.5773, 0.6275], ["O", 0.0349, 0.1662, 0.9373], ["O", 0.1557, 0.4365, 0.7199], ["O", 0.0536, 0.1448, 0.6628], ["B", 0.0216, 0.0181, 0.8881], ["O", 0.49, 0.0334, 0.6237], ["O", 0.5948, 0.0095, 0.7618], ["Ga", 0.8434, 0.4793, 0.7299], ["O", 0.9967, 0.2414, 0.8312], ["Ga", 0.5553, 0.8537, 0.9469], ["O", 0.3436, 0.4089, 0.6681], ["O", 0.8545, 0.7887, 0.672], ["O", 0.8812, 0.5323, 0.9166], ["O", 0.7721, 0.1049, 0.6213], ["O", 0.559, 0.0963, 0.7231], ["Ga", 0.0453, 0.8305, 0.8445], ["O", 0.5277, 0.346, 0.9093], ["O", 0.3399, 0.1853, 0.6242], ["Ga", 0.6584, 0.1802, 0.6364], ["O", 0.8465, 0.7104, 0.6239], ["B", 0.969, 0.537, 0.8419], ["O", 0.5535, 0.6999, 0.6696], ["O", 0.3274, 0.4692, 0.9311], ["O", 0.1665, 0.865, 0.6237], ["Ga", 0.6902, 0.6755, 0.6478], ["O", 0.303, 0.8404, 0.9134], ["Ga", 0.3788, 0.0224, 0.9433], ["B", 0.6642, 0.2344, 0.861], ["B", 0.0187, 0.2117, 0.9116], ["O", 0.0381, 0.4959, 0.8635], ["O", 0.2249, 0.8688, 0.8501], ["B", 0.4285, 0.468, 0.7482], ["O", 0.455, 0.1936, 0.6687], ["O", 0.6932, 0.8546, 0.6238], ["O", 0.4518, 0.2253, 0.757], ["B", 0.0377, 0.0403, 0.9387], ["Ga", 0.1281, 0.5849, 0.7063], ["O", 0.0921, 0.4316, 0.6644], ["Ga", 0.4861, 0.3466, 0.6446], ["Ga", 0.9099, 0.3172, 0.6906], ["O", 0.1159, 0.2677, 0.6205], ["O", 0.3675, 0.7905, 0.8239], ["O", 0.0022, 0.4758, 0.6228], ["O", 0.9454, 0.6401, 0.8492], ["Ga", 0.8681, 0.8618, 0.749], ["O", 0.0275, 0.5867, 0.7445], ["O", 0.9458, 0.5009, 0.695], ["O", 0.6597, 0.3142, 0.9636], ["Ga", 0.1489, 0.3992, 0.758], ["B", 0.7848, 0.3095, 0.9605], ["B", 0.2172, 0.7634, 0.9354], ["O", 0.7971, 0.1976, 0.9644], ["O", 0.0147, 0.0149, 0.622], ["Ga", 0.5121, 0.3364, 0.9458], ["B", 0.7574, 0.9847, 0.6357], ["B", 0.0697, 0.1482, 0.6344], ["O", 0.3332, 0.4663, 0.7686], ["O", 0.4897, 0.9658, 0.963], ["B", 0.8869, 0.5496, 0.9443], ["O", 0.6482, 0.3319, 0.6234], ["O", 0.8282, 0.1909, 0.7839], ["B", 0.9267, 0.102, 0.6751], ["B", 0.846, 0.7691, 0.7013], ["O", 0.8398, 0.3058, 0.7303], ["O", 0.1501, 0.6263, 0.937], ["O", 0.0083, 0.8604, 0.8089], ["O", 0.2075, 0.7876, 0.7052], ["Ga", 0.6475, 0.9143, 0.7877], ["O", 0.3844, 0.9159, 0.6703], ["Ga", 0.3718, 0.5827, 0.6567], ["O", 0.37, 0.1705, 0.9618], ["O", 0.2128, 0.8518, 0.9563], ["B", 0.5132, 0.227, 0.8972], ["O", 0.0246, 0.3433, 0.912], ["O", 0.4977, 0.648, 0.8549], ["O", 0.3263, 0.3096, 0.7322], ["O", 0.0437, 0.9786, 0.9144], ["O", 0.2934, 0.5134, 0.8256], ["O", 0.4461, 0.5516, 0.723], ["O", 0.5412, 0.2257, 0.8694], ["Ga", 0.5597, 0.7307, 0.7084], ["B", 0.9088, 0.1364, 0.7726], ["O", 0.9297, 0.4577, 0.8187], ["Ga", 0.1224, 0.3875, 0.8496], ["O", 0.7679, 0.2672, 0.8809], ["B", 0.0864, 0.6212, 0.7706], ["B", 0.3109, 0.8034, 0.6853], ["B", 0.9912, 0.7709, 0.7887], ["O", 0.5511, 0.4733, 0.7579], ["Ga", 0.2864, 0.3988, 0.7031], ["Ga", 0.8526, 0.2644, 0.8216], ["Ga", 0.7054, 0.2072, 0.7565], ["B", 0.3663, 0.5402, 0.8515], ["O", 0.6819, 0.946, 0.8243], ["O", 0.695, 0.3701, 0.7637], ["O", 0.1576, 0.9657, 0.6686], ["O", 0.9059, 0.4427, 0.9594], ["O", 0.8949, 0.7378, 0.7677], ["O", 0.0122, 0.9486, 0.8652], ["B", 0.3412, 0.1943, 0.7393], ["O", 0.4997, 0.4863, 0.9629], ["Ga", 0.3275, 0.02, 0.6462]]}, "structure_after_r2scan": {"lattice_angstrom": [[9.567, 5.524, 0.0], [-9.567, 5.524, 0.0], [0.0, 0.0, 47.909]], "sites_fractional": [["Ga", 0.9963, 0.4994, 0.5853], ["Ga", 0.1658, 0.8384, 0.5862], ["Ga", 0.0023, 0.0018, 0.5833], ["Ga", 0.1598, 0.3245, 0.5845], ["Ga", 0.3182, 0.6552, 0.5886], ["Ga", 0.3338, 0.1704, 0.586], ["Ga", 0.5006, 0.5039, 0.5862], ["Ga", 0.6665, 0.8362, 0.5854], ["Ga", 0.4951, 0.0032, 0.5864], ["Ga", 0.6634, 0.3385, 0.5847], ["Ga", 0.8337, 0.6726, 0.5865], ["Ga", 0.8293, 0.1639, 0.5834], ["N", 0.1645, 0.669, 0.5732], ["N", 0.3319, 0.0027, 0.5719], ["N", 0.168, 0.1653, 0.5705], ["N", 0.3285, 0.4973, 0.5737], ["N", 0.4916, 0.8289, 0.5755], ["N", 0.4981, 0.338, 0.5716], ["N", 0.6657, 0.6705, 0.5724], ["N", 0.833, 0.9999, 0.5713], ["N", 0.6642, 0.169, 0.5719], ["N", 0.8324, 0.5048, 0.5727], ["N", 0.9992, 0.8342, 0.5716], ["N", 0.9956, 0.3316, 0.5716], ["Ga", 0.167, 0.6676, 0.5321], ["Ga", 0.3329, 0.0006, 0.5317], ["Ga", 0.1676, 0.1666, 0.5307], ["Ga", 0.3331, 0.5, 0.5322], ["Ga", 0.498, 0.8323, 0.5327], ["Ga", 0.4993, 0.3338, 0.5314], ["Ga", 0.6669, 0.667, 0.5317], ["Ga", 0.8335, 0.9998, 0.5309], ["Ga", 0.6659, 0.1671, 0.5314], ["Ga", 0.8333, 0.5011, 0.5318], ["Ga", 0.0001, 0.833, 0.5313], ["Ga", 0.9995, 0.3332, 0.5312], ["N", 0.0, 0.5, 0.5181], ["N", 0.1667, 0.8333, 0.5181], ["N", 0.0, 0.0, 0.5181], ["N", 0.1667, 0.3333, 0.5181], ["N", 0.3333, 0.6667, 0.5181], ["N", 0.3333, 0.1667, 0.5181], ["N", 0.5, 0.5, 0.5181], ["N", 0.6667, 0.8333, 0.5181], ["N", 0.5, 0.0, 0.5181], ["N", 0.6667, 0.3333, 0.5181], ["N", 0.8333, 0.6667, 0.5181], ["N", 0.8333, 0.1667, 0.5181], ["Ga", 0.0, 0.5, 0.4772], ["Ga", 0.1667, 0.8333, 0.4772], ["Ga", 0.0, 0.0, 0.4772], ["Ga", 0.1667, 0.3333, 0.4772], ["Ga", 0.3333, 0.6667, 0.4772], ["Ga", 0.3333, 0.1667, 0.4772], ["Ga", 0.5, 0.5, 0.4772], ["Ga", 0.6667, 0.8333, 0.4772], ["Ga", 0.5, 0.0, 0.4772], ["Ga", 0.6667, 0.3333, 0.4772], ["Ga", 0.8333, 0.6667, 0.4772], ["Ga", 0.8333, 0.1667, 0.4772], ["N", 0.1667, 0.6667, 0.4639], ["N", 0.3333, 1.0, 0.4639], ["N", 0.1667, 0.1667, 0.4639], ["N", 0.3333, 0.5, 0.4639], ["N", 0.5, 0.8333, 0.4639], ["N", 0.5, 0.3333, 0.4639], ["N", 0.6667, 0.6667, 0.4639], ["N", 0.8333, 1.0, 0.4639], ["N", 0.6667, 0.1667, 0.4639], ["N", 0.8333, 0.5, 0.4639], ["N", 0.0, 0.8333, 0.4639], ["N", 1.0, 0.3333, 0.4639], ["Ga", 0.1667, 0.6667, 0.423], ["Ga", 0.3333, 1.0, 0.423], ["Ga", 0.1667, 0.1667, 0.423], ["Ga", 0.3333, 0.5, 0.423], ["Ga", 0.5, 0.8333, 0.423], ["Ga", 0.5, 0.3333, 0.423], ["Ga", 0.6667, 0.6667, 0.423], ["Ga", 0.8333, 1.0, 0.423], ["Ga", 0.6667, 0.1667, 0.423], ["Ga", 0.8333, 0.5, 0.423], ["Ga", 0.0, 0.8333, 0.423], ["Ga", 1.0, 0.3333, 0.423], ["N", 0.0, 0.5, 0.4097], ["N", 0.1667, 0.8333, 0.4097], ["N", 0.0, 0.0, 0.4097], ["N", 0.1667, 0.3333, 0.4097], ["N", 0.3333, 0.6667, 0.4097], ["N", 0.3333, 0.1667, 0.4097], ["N", 0.5, 0.5, 0.4097], ["N", 0.6667, 0.8333, 0.4097], ["N", 0.5, 0.0, 0.4097], ["N", 0.6667, 0.3333, 0.4097], ["N", 0.8333, 0.6667, 0.4097], ["N", 0.8333, 0.1667, 0.4097], ["Ga", 0.0, 0.5, 0.3688], ["Ga", 0.1667, 0.8333, 0.3688], ["Ga", 0.0, 0.0, 0.3688], ["Ga", 0.1667, 0.3333, 0.3688], ["Ga", 0.3333, 0.6667, 0.3688], ["Ga", 0.3333, 0.1667, 0.3688], ["Ga", 0.5, 0.5, 0.3688], ["Ga", 0.6667, 0.8333, 0.3688], ["Ga", 0.5, 0.0, 0.3688], ["Ga", 0.6667, 0.3333, 0.3688], ["Ga", 0.8333, 0.6667, 0.3688], ["Ga", 0.8333, 0.1667, 0.3688], ["N", 0.1667, 0.6667, 0.3554], ["N", 0.3333, 1.0, 0.3554], ["N", 0.1667, 0.1667, 0.3554], ["N", 0.3333, 0.5, 0.3554], ["N", 0.5, 0.8333, 0.3554], ["N", 0.5, 0.3333, 0.3554], ["N", 0.6667, 0.6667, 0.3554], ["N", 0.8333, 1.0, 0.3554], ["N", 0.6667, 0.1667, 0.3554], ["N", 0.8333, 0.5, 0.3554], ["N", 0.0, 0.8333, 0.3554], ["N", 1.0, 0.3333, 0.3554], ["H", 0.3333, 1.0, 0.3342], ["H", 0.1667, 0.1667, 0.3342], ["H", 0.3333, 0.5, 0.3342], ["H", 0.5, 0.8333, 0.3342], ["H", 0.6667, 0.6667, 0.3342], ["H", 0.6667, 0.1667, 0.3342], ["H", 0.8333, 0.5, 0.3342], ["H", 0.0, 0.8333, 0.3342], ["H", 1.0, 0.3333, 0.3342], ["Ga", 0.0092, 0.4893, 0.997], ["Ga", 0.1687, 0.8331, 0.9971], ["Ga", 0.0028, 0.0014, 0.9991], ["Ga", 0.1624, 0.3396, 0.0015], ["Ga", 0.3384, 0.6589, 0.9991], ["Ga", 0.3341, 0.1671, 0.0003], ["Ga", 0.5064, 0.5029, 0.003], ["Ga", 0.6748, 0.8358, 0.9995], ["Ga", 0.4993, 0.9944, 0.0015], ["Ga", 0.6666, 0.3308, 0.0041], ["Ga", 0.8423, 0.6623, 0.998], ["Ga", 0.8276, 0.1629, 0.0005], ["N", 0.1705, 0.6666, 0.0104], ["N", 0.3313, 0.9982, 0.0127], ["N", 0.17, 0.1728, 0.0122], ["N", 0.3383, 0.4981, 0.0148], ["N", 0.5021, 0.8289, 0.0137], ["N", 0.5007, 0.3331, 0.0141], ["N", 0.6768, 0.6685, 0.0124], ["N", 0.8391, 0.0032, 0.0134], ["N", 0.661, 0.1608, 0.015], ["N", 0.8397, 0.4968, 0.0135], ["N", 0.0043, 0.8328, 0.0121], ["N", 0.9911, 0.3244, 0.0155], ["Ga", 0.1667, 0.6667, 0.0528], ["Ga", 0.3325, 0.999, 0.0538], ["Ga", 0.1666, 0.1678, 0.0537], ["Ga", 0.3336, 0.5002, 0.0549], ["Ga", 0.5004, 0.8324, 0.054], ["Ga", 0.4996, 0.333, 0.055], ["Ga", 0.6695, 0.6682, 0.0538], ["Ga", 0.8346, 0.0012, 0.054], ["Ga", 0.6663, 0.1654, 0.0551], ["Ga", 0.8356, 0.501, 0.0538], ["Ga", 0.0008, 0.833, 0.0532], ["Ga", 0.9981, 0.3327, 0.0549], ["N", 0.0, 0.5, 0.0676], ["N", 0.1667, 0.8333, 0.0676], ["N", 0.0, 0.0, 0.0676], ["N", 0.1667, 0.3333, 0.0676], ["N", 0.3333, 0.6667, 0.0676], ["N", 0.3333, 0.1667, 0.0676], ["N", 0.5, 0.5, 0.0676], ["N", 0.6667, 0.8333, 0.0676], ["N", 0.5, 0.0, 0.0676], ["N", 0.6667, 0.3333, 0.0676], ["N", 0.8333, 0.6667, 0.0676], ["N", 0.8333, 0.1667, 0.0676], ["Ga", 0.0, 0.5, 0.1084], ["Ga", 0.1667, 0.8333, 0.1084], ["Ga", 0.0, 0.0, 0.1084], ["Ga", 0.1667, 0.3333, 0.1084], ["Ga", 0.3333, 0.6667, 0.1084], ["Ga", 0.3333, 0.1667, 0.1084], ["Ga", 0.5, 0.5, 0.1084], ["Ga", 0.6667, 0.8333, 0.1084], ["Ga", 0.5, 0.0, 0.1084], ["Ga", 0.6667, 0.3333, 0.1084], ["Ga", 0.8333, 0.6667, 0.1084], ["Ga", 0.8333, 0.1667, 0.1084], ["N", 0.1667, 0.6667, 0.1218], ["N", 0.3333, 1.0, 0.1218], ["N", 0.1667, 0.1667, 0.1218], ["N", 0.3333, 0.5, 0.1218], ["N", 0.5, 0.8333, 0.1218], ["N", 0.5, 0.3333, 0.1218], ["N", 0.6667, 0.6667, 0.1218], ["N", 0.8333, 1.0, 0.1218], ["N", 0.6667, 0.1667, 0.1218], ["N", 0.8333, 0.5, 0.1218], ["N", 0.0, 0.8333, 0.1218], ["N", 1.0, 0.3333, 0.1218], ["Ga", 0.1667, 0.6667, 0.1626], ["Ga", 0.3333, 1.0, 0.1626], ["Ga", 0.1667, 0.1667, 0.1626], ["Ga", 0.3333, 0.5, 0.1626], ["Ga", 0.5, 0.8333, 0.1626], ["Ga", 0.5, 0.3333, 0.1626], ["Ga", 0.6667, 0.6667, 0.1626], ["Ga", 0.8333, 1.0, 0.1626], ["Ga", 0.6667, 0.1667, 0.1626], ["Ga", 0.8333, 0.5, 0.1626], ["Ga", 0.0, 0.8333, 0.1626], ["Ga", 1.0, 0.3333, 0.1626], ["N", 0.0, 0.5, 0.176], ["N", 0.1667, 0.8333, 0.176], ["N", 0.0, 0.0, 0.176], ["N", 0.1667, 0.3333, 0.176], ["N", 0.3333, 0.6667, 0.176], ["N", 0.3333, 0.1667, 0.176], ["N", 0.5, 0.5, 0.176], ["N", 0.6667, 0.8333, 0.176], ["N", 0.5, 0.0, 0.176], ["N", 0.6667, 0.3333, 0.176], ["N", 0.8333, 0.6667, 0.176], ["N", 0.8333, 0.1667, 0.176], ["Ga", 0.0, 0.5, 0.2168], ["Ga", 0.1667, 0.8333, 0.2168], ["Ga", 0.0, 0.0, 0.2168], ["Ga", 0.1667, 0.3333, 0.2168], ["Ga", 0.3333, 0.6667, 0.2168], ["Ga", 0.3333, 0.1667, 0.2168], ["Ga", 0.5, 0.5, 0.2168], ["Ga", 0.6667, 0.8333, 0.2168], ["Ga", 0.5, 0.0, 0.2168], ["Ga", 0.6667, 0.3333, 0.2168], ["Ga", 0.8333, 0.6667, 0.2168], ["Ga", 0.8333, 0.1667, 0.2168], ["N", 0.1667, 0.6667, 0.2302], ["N", 0.3333, 1.0, 0.2302], ["N", 0.1667, 0.1667, 0.2302], ["N", 0.3333, 0.5, 0.2302], ["N", 0.5, 0.8333, 0.2302], ["N", 0.5, 0.3333, 0.2302], ["N", 0.6667, 0.6667, 0.2302], ["N", 0.8333, 1.0, 0.2302], ["N", 0.6667, 0.1667, 0.2302], ["N", 0.8333, 0.5, 0.2302], ["N", 0.0, 0.8333, 0.2302], ["N", 1.0, 0.3333, 0.2302], ["H", 0.3333, 1.0, 0.2515], ["H", 0.1667, 0.1667, 0.2515], ["H", 0.3333, 0.5, 0.2515], ["H", 0.5, 0.8333, 0.2515], ["H", 0.6667, 0.6667, 0.2515], ["H", 0.6667, 0.1667, 0.2515], ["H", 0.8333, 0.5, 0.2515], ["H", 0.0, 0.8333, 0.2515], ["H", 1.0, 0.3333, 0.2515], ["Ga", 0.5394, 0.8412, 0.8432], ["O", 0.0815, 0.7306, 0.7892], ["O", 0.0399, 0.9965, 0.9627], ["O", 0.2962, 0.6798, 0.6858], ["Ga", 0.9173, 0.4379, 0.8934], ["Ga", 0.1591, 0.9451, 0.7061], ["O", 0.4847, 0.126, 0.9136], ["O", 0.6797, 0.2254, 0.8334], ["B", 0.55, 0.9875, 0.7342], ["O", 0.8681, 0.6497, 0.9603], ["B", 0.4164, 0.8685, 0.898], ["O", 0.976, 0.8748, 0.7168], ["B", 0.4164, 0.543, 0.951], ["O", 0.7936, 0.6279, 0.7088], ["O", 0.6566, 0.3939, 0.7088], ["O", 0.0459, 0.2312, 0.766], ["O", 0.1743, 0.5808, 0.7787], ["O", 0.9266, 0.1749, 0.6993], ["O", 0.2579, 0.0851, 0.7299], ["O", 0.529, 0.7532, 0.7822], ["B", 0.1034, 0.4912, 0.6391], ["Ga", 0.1638, 0.4762, 0.9358], ["B", 0.6944, 0.5133, 0.6938], ["B", 0.5671, 0.373, 0.7609], ["Ga", 0.358, 0.6401, 0.7951], ["O", 0.7482, 0.8143, 0.7178], ["O", 0.5267, 0.5218, 0.6246], ["O", 0.8379, 0.006, 0.7691], ["O", 0.5164, 0.8527, 0.9103], ["O", 0.7367, 0.2369, 0.6718], ["O", 0.4273, 0.6652, 0.963], ["O", 0.1445, 0.4508, 0.9736], ["O", 0.277, 0.4801, 0.8737], ["O", 0.8041, 0.012, 0.6628], ["O", 0.644, 0.5124, 0.6682], ["Ga", 0.0085, 0.8625, 0.6441], ["O", 0.9953, 0.15, 0.8883], ["O", 0.4267, 0.8889, 0.8695], ["B", 0.3271, 0.864, 0.8459], ["O", 0.706, 0.8798, 0.9628], ["Ga", 0.5894, 0.2162, 0.6936], ["O", 0.5115, 0.8673, 0.7213], ["O", 0.2537, 0.5836, 0.6282], ["O", 0.0303, 0.1773, 0.9374], ["O", 0.1564, 0.4528, 0.7222], ["O", 0.0535, 0.1503, 0.6633], ["B", 0.0178, 0.0332, 0.8878], ["O", 0.4912, 0.0388, 0.6239], ["O", 0.5971, 0.0225, 0.7621], ["Ga", 0.8422, 0.4891, 0.7305], ["O", 0.0017, 0.2665, 0.8318], ["Ga", 0.5538, 0.8582, 0.9466], ["O", 0.3393, 0.4226, 0.6701], ["O", 0.8543, 0.7977, 0.6721], ["O", 0.8788, 0.5437, 0.9168], ["O", 0.7713, 0.1087, 0.6215], ["O", 0.557, 0.1062, 0.7234], ["Ga", 0.0492, 0.8542, 0.8438], ["O", 0.5252, 0.3579, 0.9088], ["O", 0.3427, 0.1905, 0.6241], ["Ga", 0.6588, 0.1844, 0.6373], ["O", 0.8461, 0.716, 0.624], ["B", 0.9698, 0.5597, 0.8416], ["O", 0.5512, 0.7096, 0.67], ["O", 0.324, 0.4688, 0.9316], ["O", 0.1664, 0.8707, 0.6238], ["Ga", 0.689, 0.6838, 0.6482], ["O", 0.3032, 0.8603, 0.9136], ["Ga", 0.3795, 0.0286, 0.9429], ["B", 0.6643, 0.2503, 0.8604], ["B", 0.0104, 0.2219, 0.9119], ["O", 0.0389, 0.5191, 0.8634], ["O", 0.2292, 0.8943, 0.85], ["B", 0.4309, 0.483, 0.7497], ["O", 0.4622, 0.2021, 0.6682], ["O", 0.6954, 0.8596, 0.6244], ["O", 0.4536, 0.2391, 0.7577], ["B", 0.0372, 0.0535, 0.9383], ["Ga", 0.1284, 0.6034, 0.7108], ["O", 0.0857, 0.4336, 0.6643], ["Ga", 0.4965, 0.3529, 0.6436], ["Ga", 0.9181, 0.3329, 0.6906], ["O", 0.1166, 0.2715, 0.6207], ["O", 0.3731, 0.8152, 0.8243], ["O", 0.9999, 0.4816, 0.6226], ["O", 0.9484, 0.6642, 0.8486], ["Ga", 0.8712, 0.8785, 0.749], ["O", 0.0255, 0.5976, 0.7465], ["O", 0.9518, 0.5166, 0.6962], ["O", 0.6607, 0.3224, 0.9633], ["Ga", 0.153, 0.4161, 0.7603], ["B", 0.7867, 0.3187, 0.9601], ["B", 0.2162, 0.7732, 0.935], ["O", 0.8001, 0.2078, 0.9643], ["O", 0.0156, 0.0192, 0.6225], ["Ga", 0.5106, 0.3399, 0.9454], ["B", 0.7582, 0.9905, 0.6363], ["B", 0.0704, 0.1528, 0.635], ["O", 0.3379, 0.4848, 0.7706], ["O", 0.4884, 0.9704, 0.9629], ["B", 0.8854, 0.5591, 0.9445], ["O", 0.6506, 0.3358, 0.6231], ["O", 0.8314, 0.2078, 0.7842], ["B", 0.9278, 0.1116, 0.6757], ["B", 0.847, 0.7806, 0.7016], ["O", 0.8378, 0.3156, 0.7299], ["O", 0.155, 0.6364, 0.9347], ["O", 0.0135, 0.8852, 0.8083], ["O", 0.2126, 0.8053, 0.7076], ["Ga", 0.654, 0.9325, 0.7885], ["O", 0.3826, 0.922, 0.6707], ["Ga", 0.3643, 0.593, 0.659], ["O", 0.3694, 0.1749, 0.9617], ["O", 0.2112, 0.8564, 0.9568], ["B", 0.5152, 0.2396, 0.8971], ["O", 0.0202, 0.3548, 0.912], ["O", 0.4995, 0.6747, 0.8572], ["O", 0.3287, 0.3282, 0.7343], ["O", 0.0466, 0.9955, 0.9138], ["O", 0.2975, 0.5372, 0.8276], ["O", 0.4477, 0.5679, 0.7245], ["O", 0.5391, 0.2349, 0.8693], ["Ga", 0.5619, 0.7435, 0.7089], ["B", 0.9128, 0.1534, 0.7734], ["O", 0.9295, 0.4786, 0.8186], ["Ga", 0.1264, 0.4135, 0.85], ["O", 0.769, 0.2867, 0.8801], ["B", 0.0881, 0.6374, 0.7724], ["B", 0.3097, 0.8139, 0.6869], ["B", 0.9955, 0.792, 0.7887], ["O", 0.554, 0.4878, 0.759], ["Ga", 0.2871, 0.4156, 0.7052], ["Ga", 0.8558, 0.2859, 0.8216], ["Ga", 0.7067, 0.2198, 0.7566], ["B", 0.368, 0.5676, 0.8539], ["O", 0.688, 0.9689, 0.825], ["O", 0.6969, 0.3829, 0.7639], ["O", 0.1588, 0.9724, 0.6689], ["O", 0.9065, 0.4529, 0.9593], ["O", 0.8988, 0.7553, 0.7677], ["O", 0.0114, 0.9683, 0.8645], ["B", 0.3423, 0.2109, 0.7404], ["O", 0.4996, 0.4902, 0.9628], ["Ga", 0.3278, 0.0258, 0.6466]]}, "definitions": "The barrier for holes is the channel's valence edge less the insulator's, and that for electrons is the insulator's conduction edge less the channel's. By our own rule, the glass's valence edge passes over one filled level for every 20 anions, which in oxides usually puts it 0.2 to 0.7 eV under the highest, and with nitrogen can put it further. Its conduction edge passes over up to as many empty levels that are spread over fewer than ten atoms.", "run_times": ["r²SCAN and HSE06 on the channel's crystal (4 atoms): 11 s on 16 vCPUs (Intel Xeon).", "melt, quench and vibrations of the glass with PET-MAD, 6 runs (125 atoms): 2,624 to 2,868 s each on 4 vCPUs (AMD EPYC).", "r²SCAN relaxation of the glass in the DFT code, 6 runs (125 atoms): 252 to 735 s each on 16 vCPUs (AMD EPYC).", "levels of the glass in the DFT code, once with HSE06 and twice with dielectric-dependent PBE0, 6 runs (125 atoms): 274 to 539 s each on 16 vCPUs (AMD EPYC, Intel Xeon).", "melt and quench of the insulator on the channel with PET-MAD, 10 runs (312 atoms): 1,412 to 2,368 s each on 16 vCPUs (AMD EPYC).", "r²SCAN relaxation of the stack in the DFT code, 10 runs (402 atoms): 424 to 1,030 s each on 16 vCPUs (Intel Xeon)."]}